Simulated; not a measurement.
{"formula": "Al2O3", "space_group": "R-3c", "property": "a dopant's or impurity's charge states, levels and formation energy", "of": {"defect": "Ti on Al's site"}, "series": ["Guests on Al's site in Al2O3 (R-3c)", "Ti on Al's site in different crystals"], "results": {"r²SCAN": {"method": {"name": "r²SCAN supercell at one k-point, searched from several starting structures in PBEsol, corrected for its size, and set against HSE06's band edges", "program": "VASP 6.6.1 for the supercells and the alignment of the band edges, and our DFT code for the host's permittivities, gap in HSE06 and competing phases, with our own scripts for the search, the relaxations and the size correction", "known_error": "As it's run here, against 45 measured levels of 3d metals on a site (19 in Si or Ge), this method was 0.21 eV off on average, or 17% of the gap (101% at worst), and mostly too high, where guessing mid-gap is 24% off. Any that it didn't find in the gap (8) count as at its edge. That missed our pass mark, since it often mistook the change from one guest to another. As it's run here, 30 levels of 3d metals were 0.19 eV from measured ones on average, or 22% of their mean depth, and mostly too high. Any that it didn't find in the gap (1) count as at its edge. The tests of the method as it's run here weren't blind: the calculation, and our rules for which values count, were refined after results on those cases had been seen, though nothing was fitted to them. With earlier builds and no larger supercell, a blind test passed our mark on 28 levels of Ti to Cu, nearly all in tetrahedral semiconductors, whose depths were 0.18 eV from measured ones on average (21% of the mean depth), though both in gaps of over 3.5 eV were 0.8 eV too high. Formation energies were checked only for 8 interstitial 3d metals in Si, and were 0.43 eV (16%) from measured ones on average, and mostly too low.", "formation_energies": "They are VASP's, and aren't shifted to our DFT code's, since no repeat in that code gave one. Only one of the host's elements is set by our DFT code's formation energy of the host. VASP's PAW files here are lighter, and on 247 binary compounds such files' formation energies differed from our DFT code's by 2% on average, but by up to 0.6 eV an ion in oxides."}, "values": {"stable_charges": null, "transition_levels": null, "formation_energy_with_fermi_level_at_valence_band_top_eV": null, "formation_energy_with_fermi_level_in_mid_gap_eV": null}}, "HSE06": {"method": {"name": "HSE06 supercell at one k-point, with the atoms relaxed from where r²SCAN left them after a search in PBEsol, and corrected for its size", "program": "Our DFT code, after the semilocal runs in VASP 6.6.1, with our own scripts for the search, the relaxations and the size correction", "known_error": "As it's run here, against 45 measured levels of 3d metals on a site (19 in Si or Ge), this method was 0.18 eV off on average, or 16% of the gap (101% at worst), where guessing mid-gap is 24% off. Any that it didn't find in the gap (7) count as at its edge. That missed our pass mark, since it often mistook the change from one guest to another. As it's run here, 30 levels of 3d metals were 0.18 eV from measured ones on average, or 21% of their mean depth. Any that it didn't find in the gap (5) count as at its edge. The tests of the method as it's run here weren't blind: the calculation, and our rules for which values count, were refined after results on those cases had been seen, though nothing was fitted to them."}, "values": {"stable_charges": null, "transition_levels": null}}, "DD-RSH-CAM": {"method": {"name": "DD-RSH-CAM supercell at one k-point, with the atoms relaxed from where r²SCAN left them after a search in PBEsol, and corrected for its size", "program": "Our DFT code, after the semilocal runs in VASP 6.6.1, with our own scripts for the search, the relaxations and the size correction", "known_error": "As it's run here, against 42 measured levels of 3d metals on a site (19 in Si or Ge), this method was 0.23 eV off on average, or 19% of the gap (89% at worst), where guessing mid-gap is 24% off. Any that it didn't find in the gap (7) count as at its edge. That missed our pass mark, since it often mistook the change from one guest to another. It gave no value for 3 more. As it's run here, 27 levels of 3d metals were 0.44 eV from measured ones on average, or 51% of their mean depth. We count that as a miss. Any that it didn't find in the gap (7) count as at its edge. It gave no value for 3 more, which may be the harder ones. The tests of the method as it's run here weren't blind: the calculation, and our rules for which values count, were refined after results on those cases had been seen, though nothing was fitted to them."}, "values": {"stable_charges": null, "transition_levels": null}}}, "agreement": "No functional gave this defect settled charges or levels, so there are none to compare.", "explaining_quantities": {"about": "These are for the first supercell, and the charges that came out stable, except those whose energy is only an estimate. Each functional relaxes from the last one's structure, and stops once it's predicted to gain under 8 meV more (16 in r²SCAN, after its first step), so distances may be a few hundredths of an Å off its own minimum, or still the last one's. One k-point can split bonds that should be equal, by as much as 6% for a soft centre in a narrow gap, and so a splitting of that size doesn't show a real distortion. A guest's move off its site may be false too. Orbitals are Kohn–Sham ones at the supercell's one k-point, which misses the band edges, and count from that functional's own valence-band top with no correction for the cell's charge, so they aren't transition levels. The nearest atoms needn't all be bonded.", "host_band_edges_on_r²SCAN's_structure_with_the_mean_potentials_aligned": {"r²SCAN": {"valence_band_top_eV": 0.0, "conduction_band_bottom_eV": 7.15}, "HSE06": {"valence_band_top_eV": -0.88, "conduction_band_bottom_eV": 7.23}}, "r²SCAN": {"moments_and_shares": "within VASP's atomic spheres", "nearest_atoms_of_the_replaced_atom_Å": {"O": [1.86, 1.86, 1.86, 1.97, 1.97, 1.97]}, "by_charge": {"+1": {"is_settled": false, "no_atom_moved_in_this_functional": true, "nearest_atoms_Å": {"O": [1.87, 1.87, 1.87, 2.03, 2.03, 2.03]}, "guest_off_its_site_Å": 0.04, "largest_move_of_a_host_atom_Å": 0.06, "the_cell's_moment_μB": 0, "highest_filled_orbital": {"eV": -0.16, "percent_on_the_guest": 0}, "lowest_empty_orbital": {"eV": 3.72, "percent_on_the_guest": 88}}, "0": {"is_settled": false, "nearest_atoms_Å": {"O": [1.92, 1.98, 2.0, 2.07, 2.07, 2.09]}, "guest_off_its_site_Å": 0.06, "largest_move_of_a_host_atom_Å": 0.15, "the_cell's_moment_μB": 1, "moment_on_the_guest_μB": 0.89, "highest_filled_orbital": {"eV": 4.08, "percent_on_the_guest": 90}, "lowest_empty_orbital": {"eV": 4.95, "percent_on_the_guest": 91}}, "-1": {"is_settled": false, "nearest_atoms_Å": {"O": [2.03, 2.04, 2.04, 2.14, 2.15, 2.15]}, "guest_off_its_site_Å": 0.09, "largest_move_of_a_host_atom_Å": 0.22, "the_cell's_moment_μB": 2, "moment_on_the_guest_μB": 1.69, "highest_filled_orbital": {"eV": 5.87, "percent_on_the_guest": 92}, "lowest_empty_orbital": {"eV": 6.96, "percent_on_the_guest": 92}}}}, "HSE06": {"moments_and_shares": "Hirshfeld's and Voronoi's, in our DFT code", "nearest_atoms_of_the_replaced_atom_Å": {"O": [1.86, 1.86, 1.86, 1.97, 1.97, 1.97]}, "by_charge": {"+1": {"is_settled": false, "nearest_atoms_Å": {"O": [1.86, 1.86, 1.86, 2.02, 2.02, 2.02]}, "guest_off_its_site_Å": 0.04, "largest_move_of_a_host_atom_Å": 0.06, "the_cell's_moment_μB": 0, "highest_filled_orbital": {"eV": -0.17, "percent_on_the_guest": 0}, "lowest_empty_orbital": {"eV": 5.26, "percent_on_the_guest": 76}}, "0": {"is_settled": false, "nearest_atoms_Å": {"O": [1.91, 1.97, 1.99, 2.05, 2.05, 2.07]}, "guest_off_its_site_Å": 0.05, "largest_move_of_a_host_atom_Å": 0.13, "the_cell's_moment_μB": 1, "moment_on_the_guest_μB": 0.84, "highest_filled_orbital": {"eV": 3.56, "percent_on_the_guest": 78}, "lowest_empty_orbital": {"eV": 6.69, "percent_on_the_guest": 77}}, "-1": {"is_settled": false, "nearest_atoms_Å": {"O": [2.02, 2.02, 2.02, 2.13, 2.13, 2.13]}, "guest_off_its_site_Å": 0.08, "largest_move_of_a_host_atom_Å": 0.2, "the_cell's_moment_μB": 2, "moment_on_the_guest_μB": 1.6, "highest_filled_orbital": {"eV": 5.76, "percent_on_the_guest": 78}, "lowest_empty_orbital": {"eV": 8.78, "percent_on_the_guest": 69}}}}, "DD-RSH-CAM": {"moments_and_shares": "Hirshfeld's and Voronoi's, in our DFT code", "nearest_atoms_of_the_replaced_atom_Å": {"O": [1.86, 1.86, 1.86, 1.97, 1.97, 1.97]}, "by_charge": {"+1": {"is_settled": false, "nearest_atoms_Å": {"O": [1.86, 1.86, 1.87, 2.01, 2.01, 2.01]}, "guest_off_its_site_Å": 0.03, "largest_move_of_a_host_atom_Å": 0.06, "the_cell's_moment_μB": 0, "highest_filled_orbital": {"eV": -0.19, "percent_on_the_guest": 0}, "lowest_empty_orbital": {"eV": 7.61, "percent_on_the_guest": 76}}, "0": {"is_settled": false, "nearest_atoms_Å": {"O": [1.92, 1.98, 1.99, 2.05, 2.05, 2.07]}, "guest_off_its_site_Å": 0.05, "largest_move_of_a_host_atom_Å": 0.14, "the_cell's_moment_μB": 1, "moment_on_the_guest_μB": 0.86, "highest_filled_orbital": {"eV": 2.84, "percent_on_the_guest": 77}, "lowest_empty_orbital": {"eV": 9.29, "percent_on_the_guest": 75}}, "-1": {"is_settled": false, "nearest_atoms_Å": {"O": [2.03, 2.03, 2.03, 2.14, 2.14, 2.14]}, "guest_off_its_site_Å": 0.09, "largest_move_of_a_host_atom_Å": 0.21, "the_cell's_moment_μB": 2, "moment_on_the_guest_μB": 1.64, "highest_filled_orbital": {"eV": 5.47, "percent_on_the_guest": 79}, "lowest_empty_orbital": {"eV": 11.1, "percent_on_the_guest": 3}}, "-3": {"is_settled": false, "nearest_atoms_Å": {"O": [2.07, 2.09, 2.1, 2.2, 2.23, 2.24], "Al": [2.55]}, "guest_off_its_site_Å": 0.22, "largest_move_of_a_host_atom_Å": 1.1, "the_cell's_moment_μB": 2, "moment_on_the_guest_μB": 1.62, "highest_filled_orbital": {"eV": 6.68, "percent_on_the_guest": 20}, "lowest_empty_orbital": {"eV": 11.02, "percent_on_the_guest": 6}}}}}, "structure": {"host": {"relaxed_in": "r²SCAN", "relaxed_by": "our DFT code", "cell": {"a": 4.759, "c": 12.996}, "sites": [["Al", "12c", 0, 0, 0.1481], ["O", "18e", 0.3064, 0, 0.25]], "starting_structure": "a measured one from the Crystallography Open Database"}, "defect_in_r²SCAN": {"supercell_vectors_Å": [[-4.759, -8.244, 0.0], [-9.519, 0.0, 0.0], [-4.759, -2.748, -8.664]], "the_16_nearest_atoms_from_the_guest_by_charge_Å": {"+1, not settled": [["O", 0.92, 1.41, -0.81], ["O", 0.76, -1.51, -0.81], ["O", -1.68, 0.1, -0.81], ["O", 1.48, 0.03, 1.39], ["O", -0.72, -1.29, 1.39], ["O", -0.76, 1.27, 1.39], ["Al", 0.0, 0.0, 2.73], ["Al", 2.43, 1.4, 0.54], ["Al", -0.01, -2.8, 0.54], ["Al", -2.42, 1.41, 0.54], ["O", 3.1, 0.12, -0.8], ["O", -1.45, -2.74, -0.8], ["O", -1.65, 2.63, -0.8], ["Al", 2.42, -1.37, -1.67], ["Al", -0.02, 2.78, -1.67], ["Al", -2.4, -1.41, -1.67]], "0, not settled": [["O", -1.72, 0.13, -0.83], ["O", 0.83, -1.59, -0.83], ["O", 1.03, 1.49, -0.84], ["O", 1.51, 0.04, 1.41], ["O", -0.7, -1.32, 1.43], ["O", -0.75, 1.32, 1.44], ["Al", 0.02, 0.02, 2.71], ["Al", 0.04, -2.76, 0.53], ["Al", -2.38, 1.41, 0.55], ["Al", 2.43, 1.41, 0.52], ["O", -1.42, -2.73, -0.79], ["O", -1.62, 2.65, -0.79], ["Al", -2.37, -1.39, -1.66], ["O", 3.14, 0.13, -0.8], ["Al", 0.03, 2.79, -1.65], ["Al", 2.44, -1.37, -1.66]], "-1, not settled": [["O", -1.86, 0.13, -0.81], ["O", 0.82, -1.68, -0.81], ["O", 1.05, 1.55, -0.81], ["O", 1.53, 0.03, 1.5], ["O", -0.74, -1.34, 1.51], ["O", -0.79, 1.32, 1.5], ["Al", 0.0, 0.0, 2.71], ["Al", 0.01, -2.74, 0.57], ["Al", -2.38, 1.37, 0.57], ["Al", 2.37, 1.38, 0.57], ["O", -1.46, -2.74, -0.75], ["Al", -2.4, -1.38, -1.6], ["Al", 2.4, -1.38, -1.6], ["O", 3.11, 0.11, -0.75], ["Al", 0.0, 2.77, -1.6], ["O", -1.65, 2.64, -0.75]]}}}, "notes": {"on all the methods": ["Charges from +1 to −3 were calculated, in a supercell of 80 atoms whose images lie 9.5 Å apart. There, at one mean-value k-point, away from Γ, VASP relaxed 27 defect structures with PBEsol, and then, with r²SCAN, the best at each charge that the defect held. A relaxation stops, often at its first step in the second functional, once it is predicted to gain under 4 meV more in the first or 8 meV in the second (16 after its first step), and that gain is counted. One that runs out of steps may have up to 50 meV left. The size correction (after Kumagai and Oba) uses a static permittivity of 9.4 to 11.4 by axis.", "Only the nearest neighbours are listed, so longer bonds may be left out.", "Every value leaves out spin–orbit coupling, which in r²SCAN hardly changes the host's gap.", "The host was relaxed with its symmetry kept. On a coarser k-mesh that both codes took, VASP's gap with the supercell's PAW files differs from our DFT code's in HSE06 by −0.025 eV (−0.3%), and in DD-RSH-CAM by −0.117 eV (−1.2%). The conduction-band bottom is set by our DFT code's gap, so depths below it from VASP's cells would change by as much against VASP's own.", "DD-RSH-CAM's share of exact exchange comes from the electronic permittivity in r²SCAN, and wasn't made self-consistent. Fitted to the screening in the random-phase approximation on r²SCAN's bands, its inverse range is 1.56 Å⁻¹.", "The search can miss a lower structure. In the quickest 59 settled defects of a random sample, twelve further random starting structures at each charge that they held lowered the least energy at some Fermi level by over 0.1 eV in 8, in r²SCAN's first supercell, and by up to 1.3 eV (26% of that gap). This record's search had no such random structures.", "To scale any error here, 0.1 eV is 1.2% of this crystal's gap in HSE06. The tests and other runs of ours that the methods' notes cite mostly used earlier builds of the programs."], "on r²SCAN": ["The band edges are HSE06's, by our DFT code, 8.1 eV apart, with the top placed by VASP. Aligned by the mean electrostatic potential, HSE06's valence-band top lies 0.88 eV below r²SCAN's, and its conduction-band bottom 0.07 eV above r²SCAN's, whose gap is 7.15 eV with the supercell's settings. Unless it is said below, a deep level stays put while those edges move, so its depth changes by that edge's shift.", "The defect's levels aren't settled, since at a charge of −1 a run didn't finish or didn't settle.", "The study goes on without counting those runs of the defect, so none of the numbers below is settled. As the Fermi level rises through the gap, the defect's charge goes from +1 to 0, then −1. (+1/0) lies 4.48 eV above the valence-band top and 3.63 eV below the conduction-band bottom. (0/−1) lies 6.45 eV above the valence-band top and 1.66 eV below the conduction-band bottom. A missing state could only deepen the donor level.", "At a charge of +1, it has 6 O at 1.87 to 2.03 Å, where Al had 6 O at 1.86 to 1.97 Å. At a charge of 0, with one unpaired electron and 94% of the atoms' spin on one Ti, it has 6 O at 1.92 to 2.09 Å, where Al had 6 O at 1.86 to 1.97 Å. At a charge of −1, with two unpaired electrons and 96% of the atoms' spin on one Ti, it has 6 O at 2.03 to 2.15 Å, where Al had 6 O at 1.86 to 1.97 Å.", "Formation energy, not settled: 0.78 eV with the Fermi level in mid-gap (−3.28 eV at the valence-band top and −0.45 eV at the conduction-band bottom), under the conditions of growth that favour the defect most, with chemical potentials, counted from the elements at 0 K, of −1.02 eV for Ti and −1.36 eV for Al, in equilibrium with solid Ti₂O₃ from the Materials Project. Where the energy is below zero, the defect would form until it had moved the Fermi level.", "At a charge of 0 the defect can capture a hole from the valence-band top, which frees 4.48 eV. Its luminescence isn't settled, since its levels aren't, so these numbers are only for information. The atoms then move, by 1.0 amu^½ Å in mass-weighted distance, and give 1.16 eV to phonons, so the emission peaks at 3.32 eV. Of that relaxation, 0.48 eV is the correction for the cell's size, mostly for the ions' polarisation beyond it. The motion and its forces are only those within the cell. By the forces that set off that motion, the phonons' mean energy is 90 meV, and so the Huang–Rhys factor is 13. That makes the band 0.76 eV wide at half its height in the cold, and 0.79 eV at 300 K. The two states' parabolas cross 2.4 eV up, which is the classical barrier to capture without light. Any error in HSE06's gap passes into these energies.", "At a charge of −1 at least one starting structure didn't settle, or moved atoms too far out for this cell, and is left out. Where Ti has a partly filled d or f shell, its levels are less sure, since r²SCAN misplaces such a shell.", "The chemical potentials rest on energies at 0 K in r²SCAN, by our DFT code, of the elements, the host and any competing phases, each relaxed within its symmetry and searched for lower magnetic states in small cells. Those phases were picked from lists of known and predicted crystals by earlier calculations and learned potentials' estimates, so one may have been missed. Unmeasured cells that seem to be only the host with a little of the guest weren't counted.", "The formation energy depends only on the difference between the two chemical potentials, and other pairs may give the same."], "on HSE06": ["The defect's levels aren't settled, since at a charge of −1 a run didn't finish or didn't settle. The study goes on without counting those runs of the defect, so none of the numbers below is settled.", "Our DFT code then relaxed the perfect cell and five of the defect's structures in HSE06, on the same lattice. The perfect cell's atoms hardly moved. The valence-band top and the gap of 8.12 eV are HSE06's by our DFT code for the crystal's own cell, whose atoms were relaxed likewise, but on a k-mesh and with its symmetry kept. That widened the gap by 0.01 eV.", "At each structure's end our DFT code searched for a lower electronic state, with the net spin free. The atoms were held in that search, so it can miss a state that is lower only once they have moved. For the states that count it found none more than 0.03 eV lower.", "As the Fermi level rises through the gap, the defect's charge goes from +1 to 0, then −1. (+1/0) lies 4.07 eV above the valence-band top and 4.05 eV below the conduction-band bottom. (0/−1) lies 6.30 eV above the valence-band top and 1.82 eV below the conduction-band bottom.", "Counting from the valence-band top, the study from r²SCAN's energies, in HSE06's gap of 8.11 eV on r²SCAN's structure, has (+1/0) at 4.48 eV; (0/−1) at 6.45 eV.", "At a charge of +1, it has 6 O at 1.86 to 2.02 Å, where Al had 6 O at 1.86 to 1.97 Å. At a charge of 0, with one unpaired electron and 84% of the atoms' spin on one Ti, it has 6 O at 1.91 to 2.07 Å, where Al had 6 O at 1.86 to 1.97 Å. At a charge of −1, with two unpaired electrons and 80% of the atoms' spin on one Ti, it has 6 O at 2.02 to 2.13 Å, where Al had 6 O at 1.86 to 1.97 Å.", "The defect's own relaxation in HSE06 gained 0.01 eV at +1, 0.01 eV at 0, 0.01 eV at −1, 0.04 eV at −2 and 0.03 eV at −3.", "At a charge of 0 the defect can capture a hole from the valence-band top, which frees 4.07 eV. Its luminescence isn't settled, since its levels aren't, so these numbers are only for information. The atoms then move, by 1.0 amu^½ Å in mass-weighted distance, and give 1.19 eV to phonons, so the emission peaks at 2.88 eV. Of that relaxation, 0.49 eV is the correction for the cell's size, mostly for the ions' polarisation beyond it. The motion and its forces are only those within the cell. By the forces that set off that motion, the phonons' mean energy is 91 meV, and so the Huang–Rhys factor is 13. That makes the band 0.78 eV wide at half its height in the cold, and 0.80 eV at 300 K. The two states' parabolas cross 1.7 eV up, which is the classical barrier to capture without light. Any error in HSE06's gap passes into these energies.", "At a charge of −1 at least one starting structure didn't settle, or moved atoms too far out for this cell, and is left out. Where Ti has a partly filled d or f shell, its levels are less sure, since its starting structures and spins come from semilocal functionals, and a hybrid too can misplace such a shell."], "on DD-RSH-CAM": ["The defect's levels aren't settled, since at a charge of −1 a run didn't finish or didn't settle. The study goes on without counting those runs of the defect, so none of the numbers below is settled.", "Our DFT code then relaxed the perfect cell and six of the defect's structures in DD-RSH-CAM, on the same lattice. The perfect cell's atoms hardly moved. The valence-band top and the gap of 9.99 eV are DD-RSH-CAM's by our DFT code for the crystal's own cell, whose atoms were relaxed likewise, but on a k-mesh and with its symmetry kept. That widened the gap by 0.01 eV. DD-RSH-CAM's share of exact exchange falls from 100% at short range to 32% at long range, which is the inverse of the crystal's electronic permittivity, and is half way between at 0.3 Å.", "At each structure's end our DFT code searched for a lower electronic state, with the net spin free. The atoms were held in that search, so it can miss a state that is lower only once they have moved. For the states that count it found none more than 0.03 eV lower.", "As the Fermi level rises through the gap, the defect's charge goes from +1 to 0, then −1, then −3. (+1/0) lies 4.93 eV above the valence-band top and 5.06 eV below the conduction-band bottom. (0/−1) lies 7.48 eV above the valence-band top and 2.51 eV below the conduction-band bottom. (−1/−3) lies 9.88 eV above the valence-band top and 0.11 eV below the conduction-band bottom. It takes more than one electron at once (negative U), and there the charge −2 lies 0.43 eV higher.", "Counting from the valence-band top, the study from r²SCAN's energies, in HSE06's gap of 8.1 eV, has (+1/0) at 4.48 eV; (0/−1) at 6.45 eV. That puts (+1/0) 3.63 eV and (0/−1) 1.66 eV below HSE06's conduction-band bottom.", "At a charge of +1, it has 6 O at 1.86 to 2.01 Å, where Al had 6 O at 1.86 to 1.97 Å. At a charge of 0, with one unpaired electron and 86% of the atoms' spin on one Ti, it has 6 O at 1.92 to 2.07 Å, where Al had 6 O at 1.86 to 1.97 Å. At a charge of −1, with two unpaired electrons and 82% of the atoms' spin on one Ti, it has 6 O at 2.03 to 2.14 Å, where Al had 6 O at 1.86 to 1.97 Å. At a charge of −3, with two unpaired electrons and 80% of the atoms' spin on one Ti, it has 6 O at 2.07 to 2.24 Å, where Al had 6 O at 1.86 to 1.97 Å, and one Al atom has moved 1.1 Å towards the defect's site.", "The defect's own relaxation in DD-RSH-CAM gained 0.02 eV at +1, 0.01 eV at 0, 0.01 eV at −1, 0.05 eV at −2 and 0.06 eV at −3.", "At a charge of +1 the defect can capture an electron from the conduction-band bottom, which frees 5.06 eV. Its luminescence isn't settled, since its levels aren't, so these numbers are only for information. The atoms then move, by 1.0 amu^½ Å in mass-weighted distance, and give 1.38 eV to phonons, so the emission peaks at 3.68 eV. Of that relaxation, 0.51 eV is the correction for the cell's size, mostly for the ions' polarisation beyond it. The motion and its forces are only those within the cell. By the forces that set off that motion, the phonons' mean energy is 99 meV, and so the Huang–Rhys factor is 14. That makes the band 0.87 eV wide at half its height in the cold, and 0.89 eV at 300 K. The two states' parabolas cross 2.5 eV up, which is the classical barrier to capture without light. Any error in DD-RSH-CAM's gap passes into these energies.", "At a charge of −1 at least one starting structure didn't settle, or moved atoms too far out for this cell, and is left out. Where Ti has a partly filled d or f shell, its levels are less sure, since its starting structures and spins come from semilocal functionals, and a hybrid too can misplace such a shell. That near the conduction-band bottom, and at so high a charge, (−1/−3) may not lie in the gap at all, given the error of the correction for the cell's size."]}, "run_times": ["HSE06 single point, with a search for lower states, in our DFT code, 2 runs (80 atoms): 55 to 145 s each on 8 vCPUs (AMD EPYC).", "HSE06 relaxation, with a search for lower states, in our DFT code, 5 runs (80 atoms): 60 to 610 s each on 8 vCPUs (AMD EPYC).", "HSE06 band edges of the host in our DFT code (10 atoms): 10 s on 16 vCPUs (AMD EPYC).", "HSE06 relaxation of the host's own cell in our DFT code (10 atoms): 27 s on 8 vCPUs (Intel Xeon).", "HSE06 band edges of the host in our DFT code (10 atoms): 23 s on 8 vCPUs (AMD EPYC).", "HSE06 relaxation, with a search for lower states, in our DFT code (80 atoms): 22 s on one H100.", "DD-RSH-CAM single point, with a search for lower states, in our DFT code (80 atoms): 190 s on 8 vCPUs (AMD EPYC).", "DD-RSH-CAM relaxation, with a search for lower states, in our DFT code, 6 runs (80 atoms): 142 to 2,208 s each on 8 vCPUs (AMD EPYC).", "DD-RSH-CAM band edges of the host in our DFT code (10 atoms): 16 s on 16 vCPUs (AMD EPYC).", "DD-RSH-CAM relaxation of the host's own cell in our DFT code (10 atoms): 128 s on 8 vCPUs (Intel Xeon).", "DD-RSH-CAM band edges of the host in our DFT code (10 atoms): 110 s on 8 vCPUs (Intel Xeon).", "DD-RSH-CAM relaxation, with a search for lower states, in our DFT code (80 atoms): 47 s on one H200.", "DD-RSH-CAM single point, with a search for lower states, in our DFT code (80 atoms): 46 s on one H200."]}